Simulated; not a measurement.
{"material": "amorphous Al₀.₇Ca₀.₃O₁.₃₅ on 4H-SiC", "family": "amorphous insulators on GaN and silicon carbide", "design": {"channel": "4H-SiC", "host": "Al", "guest": "Ca", "share": 0.3, "nitrogen": 0}, "what": "one periodic stack of amorphous Al₀.₇Ca₀.₃O₁.₃₅ and 4H-SiC(0001), with two interfaces", "formula": "Al34Ca14C120H24O77Si120", "method": "Quenched from the melt with the learned potential PET-MAD, and partly relaxed in r²SCAN with the channel's inner planes held. The barriers use this stack's line-up, HSE06 edges for the channel, and dielectric-dependent PBE0 edges for the vibrating glass. The channel is two mirrored halves, whose backs are capped with hydrogen and face each other across a gap.", "check_against_measurements": {"summary": "Barriers for holes were compared with 18 photoemission values from three groups, mostly of simple oxides on GaN. A change of insulator within one group's values was 0.63 eV off, against 1.03 eV for predicting no change, but among the metal oxides alone it was hardly better than predicting no change. Barriers for electrons failed the same check (1.6 eV off, no better than no change), and oxynitrides, the interface's own dipole and the other properties are unchecked.", "properties": {"barrier for holes": {"bar": "missed, with an error in a change of 0.63 eV, where 0.5 was allowed and predicting no change gives 1.03", "least_change_taken_as_resolved": "0.65 eV"}}, "failed": {"barrier for electrons": "an error in a change of 1.63 eV, against a bar of 0.50 and 1.60 for predicting no change"}}, "known_limit": "Against 12 measured cases on GaN and SiC, ten of this method's conduction edges were within about 0.8 eV, as often high as low. MgO's was about 3 eV too low, and that of an oxide of Al and Ti 1.5 eV too high. So a change in the barrier for electrons between insulators was no better than predicting none.", "caveats": ["By our own rule, a cell is partly crystallised if its cations' strongest Bragg peak is over half a perfect crystal's. Glassy ones have 0.15 to 0.4 of it, and some lie between.", "The hybrid's gaps of these glasses can miss those of real films by about 2 eV either way. Silica's is 9.9 eV against a measured 8.9 (Afanas'ev and Stesmans, 2000), and MgO's barriers on GaN are 2.3 eV for holes and 0.1 for electrons, against a measured 1.2 and 2.8 (Supardan and colleagues, 2019)."], "against_photoemission": "This very pair wasn't compared. In the check's Al₂O₃ on 4H-SiC, the insulator's conduction edge over the channel's valence edge is 0.82 eV below one group's measured value, and the barrier for holes is 0.71 eV above one group's measured value. This design may miss by another amount.", "quench_ps": 13.8, "partly_crystallised": false, "strongest_bragg_peak_of_the_cations": 0.258, "barriers_ev": {"electrons": 0.79, "holes": 2.936}, "r2scan_gap_at_one_k_point_ev": 1.987, "largest_force_left_ev_angstrom": 0.029, "structure_from_learned_potential": {"lattice_angstrom": [[9.228, 5.328, 0.0], [-9.228, 5.328, 0.0], [0.0, 0.0, 45.831]], "sites_fractional": [["Si", 0.9981, 0.5039, 0.597], ["Si", 0.16, 0.8357, 0.5977], ["Si", 0.0007, 0.0059, 0.5979], ["Si", 0.1644, 0.3358, 0.5972], ["Si", 0.3294, 0.6718, 0.5991], ["Si", 0.3323, 0.173, 0.5976], ["Si", 0.4996, 0.505, 0.5986], ["Si", 0.6655, 0.8376, 0.5972], ["Si", 0.5005, 0.0037, 0.5971], ["Si", 0.6662, 0.3363, 0.598], ["Si", 0.8319, 0.6714, 0.5976], ["Si", 0.831, 0.1673, 0.5966], ["C", 0.1643, 0.6707, 0.5841], ["C", 0.3311, 0.0029, 0.5853], ["C", 0.1665, 0.1708, 0.5836], ["C", 0.3321, 0.5045, 0.5853], ["C", 0.4975, 0.8352, 0.5844], ["C", 0.5001, 0.338, 0.5847], ["C", 0.6651, 0.6698, 0.5843], ["C", 0.833, 0.0022, 0.5838], ["C", 0.6659, 0.1699, 0.5836], ["C", 0.8316, 0.5036, 0.5844], ["C", 0.997, 0.8374, 0.5839], ["C", 0.9979, 0.3359, 0.5841], ["Si", 0.1664, 0.6675, 0.5429], ["Si", 0.3328, 0.0003, 0.5433], ["Si", 0.1667, 0.1673, 0.5427], ["Si", 0.3333, 0.501, 0.5434], ["Si", 0.4993, 0.8332, 0.543], ["Si", 0.5, 0.3343, 0.5432], ["Si", 0.6663, 0.667, 0.543], ["Si", 0.8334, 0.0001, 0.5427], ["Si", 0.6665, 0.1672, 0.5427], ["Si", 0.8329, 0.5006, 0.543], ["Si", 0.9993, 0.834, 0.5428], ["Si", 0.9996, 0.3337, 0.5428], ["C", 0.1667, 0.5, 0.5294], ["C", 0.3333, 0.8333, 0.5294], ["C", 0.1667, 1.0, 0.5294], ["C", 0.3333, 0.3333, 0.5294], ["C", 0.5, 0.6667, 0.5294], ["C", 0.5, 0.1667, 0.5294], ["C", 0.6667, 0.5, 0.5294], ["C", 0.8333, 0.8333, 0.5294], ["C", 0.6667, 1.0, 0.5294], ["C", 0.8333, 0.3333, 0.5294], ["C", 0.0, 0.6667, 0.5294], ["C", 0.0, 0.1667, 0.5294], ["Si", 0.1667, 0.5, 0.4881], ["Si", 0.3333, 0.8333, 0.4881], ["Si", 0.1667, 1.0, 0.4881], ["Si", 0.3333, 0.3333, 0.4881], ["Si", 0.5, 0.6667, 0.4881], ["Si", 0.5, 0.1667, 0.4881], ["Si", 0.6667, 0.5, 0.4881], ["Si", 0.8333, 0.8333, 0.4881], ["Si", 0.6667, 1.0, 0.4881], ["Si", 0.8333, 0.3333, 0.4881], ["Si", 0.0, 0.6667, 0.4881], ["Si", 0.0, 0.1667, 0.4881], ["C", 0.1667, 0.6667, 0.4743], ["C", 0.3333, 0.0, 0.4743], ["C", 0.1667, 0.1667, 0.4743], ["C", 0.3333, 0.5, 0.4743], ["C", 0.5, 0.8333, 0.4743], ["C", 0.5, 0.3333, 0.4743], ["C", 0.6667, 0.6667, 0.4743], ["C", 0.8333, 0.0, 0.4743], ["C", 0.6667, 0.1667, 0.4743], ["C", 0.8333, 0.5, 0.4743], ["C", 0.0, 0.8333, 0.4743], ["C", 0.0, 0.3333, 0.4743], ["Si", 0.1667, 0.6667, 0.4331], ["Si", 0.3333, 0.0, 0.4331], ["Si", 0.1667, 0.1667, 0.4331], ["Si", 0.3333, 0.5, 0.4331], ["Si", 0.5, 0.8333, 0.4331], ["Si", 0.5, 0.3333, 0.4331], ["Si", 0.6667, 0.6667, 0.4331], ["Si", 0.8333, 0.0, 0.4331], ["Si", 0.6667, 0.1667, 0.4331], ["Si", 0.8333, 0.5, 0.4331], ["Si", 0.0, 0.8333, 0.4331], ["Si", 0.0, 0.3333, 0.4331], ["C", 1.0, 0.5, 0.4195], ["C", 0.1667, 0.8333, 0.4195], ["C", 0.0, 0.0, 0.4195], ["C", 0.1667, 0.3333, 0.4195], ["C", 0.3333, 0.6667, 0.4195], ["C", 0.3333, 0.1667, 0.4195], ["C", 0.5, 0.5, 0.4195], ["C", 0.6667, 0.8333, 0.4195], ["C", 0.5, 1.0, 0.4195], ["C", 0.6667, 0.3333, 0.4195], ["C", 0.8333, 0.6667, 0.4195], ["C", 0.8333, 0.1667, 0.4195], ["Si", 1.0, 0.5, 0.3782], ["Si", 0.1667, 0.8333, 0.3782], ["Si", 0.0, 0.0, 0.3782], ["Si", 0.1667, 0.3333, 0.3782], ["Si", 0.3333, 0.6667, 0.3782], ["Si", 0.3333, 0.1667, 0.3782], ["Si", 0.5, 0.5, 0.3782], ["Si", 0.6667, 0.8333, 0.3782], ["Si", 0.5, 1.0, 0.3782], ["Si", 0.6667, 0.3333, 0.3782], ["Si", 0.8333, 0.6667, 0.3782], ["Si", 0.8333, 0.1667, 0.3782], ["C", 0.1667, 0.6667, 0.3644], ["C", 0.3333, 0.0, 0.3644], ["C", 0.1667, 0.1667, 0.3644], ["C", 0.3333, 0.5, 0.3644], ["C", 0.5, 0.8333, 0.3644], ["C", 0.5, 0.3333, 0.3644], ["C", 0.6667, 0.6667, 0.3644], ["C", 0.8333, 0.0, 0.3644], ["C", 0.6667, 0.1667, 0.3644], ["C", 0.8333, 0.5, 0.3644], ["C", 0.0, 0.8333, 0.3644], ["C", 0.0, 0.3333, 0.3644], ["H", 0.1667, 0.6667, 0.3411], ["H", 0.3333, 0.0, 0.3411], ["H", 0.1667, 0.1667, 0.3411], ["H", 0.3333, 0.5, 0.3411], ["H", 0.5, 0.8333, 0.3411], ["H", 0.5, 0.3333, 0.3411], ["H", 0.6667, 0.6667, 0.3411], ["H", 0.8333, 0.0, 0.3411], ["H", 0.6667, 0.1667, 0.3411], ["H", 0.8333, 0.5, 0.3411], ["H", 0.0, 0.8333, 0.3411], ["H", 0.0, 0.3333, 0.3411], ["Si", 0.0033, 0.5025, 0.9998], ["Si", 0.1716, 0.8411, 0.9975], ["Si", 0.0013, 0.0018, 0.0013], ["Si", 0.1706, 0.3326, 0.0002], ["Si", 0.3354, 0.6712, 0.9985], ["Si", 0.3324, 0.1668, 0.0017], ["Si", 0.4975, 0.5046, 0.9976], ["Si", 0.6749, 0.8416, 0.9996], ["Si", 0.4986, 0.007, 1.0], ["Si", 0.6692, 0.3363, 0.0004], ["Si", 0.8362, 0.6683, 0.9976], ["Si", 0.8349, 0.1697, 0.0005], ["C", 0.1685, 0.6719, 0.0121], ["C", 0.333, 0.0015, 0.0146], ["C", 0.1673, 0.1673, 0.015], ["C", 0.3334, 0.5034, 0.0132], ["C", 0.5034, 0.8387, 0.0123], ["C", 0.5012, 0.3374, 0.0125], ["C", 0.6684, 0.6693, 0.012], ["C", 0.8373, 0.0057, 0.0145], ["C", 0.6685, 0.1695, 0.0138], ["C", 0.8361, 0.5027, 0.0135], ["C", 0.0021, 0.8345, 0.0125], ["C", 0.0029, 0.3353, 0.0132], ["Si", 0.1669, 0.6679, 0.0542], ["Si", 0.3327, 0.9995, 0.0553], ["Si", 0.1667, 0.1667, 0.0556], ["Si", 0.3336, 0.5009, 0.0545], ["Si", 0.5004, 0.834, 0.0542], ["Si", 0.5005, 0.3346, 0.0545], ["Si", 0.6668, 0.6668, 0.054], ["Si", 0.8339, 0.001, 0.0554], ["Si", 0.667, 0.167, 0.0551], ["Si", 0.8339, 0.5009, 0.0547], ["Si", 0.0005, 0.833, 0.0543], ["Si", 0.0005, 0.3337, 0.0549], ["C", 0.1667, 0.5, 0.0686], ["C", 0.3333, 0.8333, 0.0686], ["C", 0.1667, 1.0, 0.0686], ["C", 0.3333, 0.3333, 0.0686], ["C", 0.5, 0.6667, 0.0686], ["C", 0.5, 0.1667, 0.0686], ["C", 0.6667, 0.5, 0.0686], ["C", 0.8333, 0.8333, 0.0686], ["C", 0.6667, 1.0, 0.0686], ["C", 0.8333, 0.3333, 0.0686], ["C", 0.0, 0.6667, 0.0686], ["C", 0.0, 0.1667, 0.0686], ["Si", 0.1667, 0.5, 0.1099], ["Si", 0.3333, 0.8333, 0.1099], ["Si", 0.1667, 1.0, 0.1099], ["Si", 0.3333, 0.3333, 0.1099], ["Si", 0.5, 0.6667, 0.1099], ["Si", 0.5, 0.1667, 0.1099], ["Si", 0.6667, 0.5, 0.1099], ["Si", 0.8333, 0.8333, 0.1099], ["Si", 0.6667, 1.0, 0.1099], ["Si", 0.8333, 0.3333, 0.1099], ["Si", 0.0, 0.6667, 0.1099], ["Si", 0.0, 0.1667, 0.1099], ["C", 0.1667, 0.6667, 0.1236], ["C", 0.3333, 0.0, 0.1236], ["C", 0.1667, 0.1667, 0.1236], ["C", 0.3333, 0.5, 0.1236], ["C", 0.5, 0.8333, 0.1236], ["C", 0.5, 0.3333, 0.1236], ["C", 0.6667, 0.6667, 0.1236], ["C", 0.8333, 0.0, 0.1236], ["C", 0.6667, 0.1667, 0.1236], ["C", 0.8333, 0.5, 0.1236], ["C", 0.0, 0.8333, 0.1236], ["C", 0.0, 0.3333, 0.1236], ["Si", 0.1667, 0.6667, 0.1648], ["Si", 0.3333, 0.0, 0.1648], ["Si", 0.1667, 0.1667, 0.1648], ["Si", 0.3333, 0.5, 0.1648], ["Si", 0.5, 0.8333, 0.1648], ["Si", 0.5, 0.3333, 0.1648], ["Si", 0.6667, 0.6667, 0.1648], ["Si", 0.8333, 0.0, 0.1648], ["Si", 0.6667, 0.1667, 0.1648], ["Si", 0.8333, 0.5, 0.1648], ["Si", 0.0, 0.8333, 0.1648], ["Si", 0.0, 0.3333, 0.1648], ["C", 1.0, 0.5, 0.1784], ["C", 0.1667, 0.8333, 0.1784], ["C", 0.0, 0.0, 0.1784], ["C", 0.1667, 0.3333, 0.1784], ["C", 0.3333, 0.6667, 0.1784], ["C", 0.3333, 0.1667, 0.1784], ["C", 0.5, 0.5, 0.1784], ["C", 0.6667, 0.8333, 0.1784], ["C", 0.5, 1.0, 0.1784], ["C", 0.6667, 0.3333, 0.1784], ["C", 0.8333, 0.6667, 0.1784], ["C", 0.8333, 0.1667, 0.1784], ["Si", 1.0, 0.5, 0.2198], ["Si", 0.1667, 0.8333, 0.2198], ["Si", 0.0, 0.0, 0.2198], ["Si", 0.1667, 0.3333, 0.2198], ["Si", 0.3333, 0.6667, 0.2198], ["Si", 0.3333, 0.1667, 0.2198], ["Si", 0.5, 0.5, 0.2198], ["Si", 0.6667, 0.8333, 0.2198], ["Si", 0.5, 1.0, 0.2198], ["Si", 0.6667, 0.3333, 0.2198], ["Si", 0.8333, 0.6667, 0.2198], ["Si", 0.8333, 0.1667, 0.2198], ["C", 0.1667, 0.6667, 0.2335], ["C", 0.3333, 0.0, 0.2335], ["C", 0.1667, 0.1667, 0.2335], ["C", 0.3333, 0.5, 0.2335], ["C", 0.5, 0.8333, 0.2335], ["C", 0.5, 0.3333, 0.2335], ["C", 0.6667, 0.6667, 0.2335], ["C", 0.8333, 0.0, 0.2335], ["C", 0.6667, 0.1667, 0.2335], ["C", 0.8333, 0.5, 0.2335], ["C", 0.0, 0.8333, 0.2335], ["C", 0.0, 0.3333, 0.2335], ["H", 0.1667, 0.6667, 0.2569], ["H", 0.3333, 0.0, 0.2569], ["H", 0.1667, 0.1667, 0.2569], ["H", 0.3333, 0.5, 0.2569], ["H", 0.5, 0.8333, 0.2569], ["H", 0.5, 0.3333, 0.2569], ["H", 0.6667, 0.6667, 0.2569], ["H", 0.8333, 0.0, 0.2569], ["H", 0.6667, 0.1667, 0.2569], ["H", 0.8333, 0.5, 0.2569], ["H", 0.0, 0.8333, 0.2569], ["H", 0.0, 0.3333, 0.2569], ["O", 0.3477, 0.6696, 0.7377], ["O", 0.6662, 0.8362, 0.6334], ["O", 0.3017, 0.8517, 0.8468], ["O", 0.0672, 0.5275, 0.7478], ["O", 0.1645, 0.6848, 0.676], ["Ca", 0.5552, 0.1315, 0.8616], ["Ca", 0.0184, 0.6726, 0.9304], ["Al", 0.0099, 0.1878, 0.8125], ["O", 0.2916, 0.4765, 0.6782], ["O", 0.6701, 0.1895, 0.6747], ["O", 0.6283, 0.0101, 0.7524], ["O", 0.8419, 0.4103, 0.9142], ["Al", 0.1932, 0.0185, 0.8369], ["Al", 0.6871, 0.8883, 0.8791], ["O", 0.0508, 0.8461, 0.8487], ["O", 0.7527, 0.3485, 0.8524], ["O", 0.7734, 0.6851, 0.825], ["Al", 0.8643, 0.8901, 0.6937], ["O", 0.0191, 0.1511, 0.9221], ["O", 0.3798, 0.4129, 0.7553], ["O", 0.4611, 0.3125, 0.6805], ["O", 0.6968, 0.2911, 0.7449], ["Al", 0.1605, 0.0132, 0.66], ["O", 0.4842, 0.0217, 0.9647], ["Ca", 0.7729, 0.172, 0.7163], ["O", 0.1418, 0.8138, 0.7469], ["O", 0.8649, 0.0506, 0.7886], ["O", 0.3109, 0.1484, 0.9661], ["Ca", 0.5064, 0.3389, 0.7293], ["O", 0.7342, 0.963, 0.9134], ["Al", 0.9076, 0.3887, 0.8327], ["Al", 0.3615, 0.8253, 0.884], ["Al", 0.322, 0.3372, 0.6631], ["O", 0.1184, 0.3468, 0.7915], ["Al", 0.738, 0.4109, 0.7762], ["O", 0.9952, 0.5074, 0.6331], ["O", 0.6121, 0.7832, 0.7968], ["Al", 0.9617, 0.0757, 0.7533], ["Ca", 0.0263, 0.1564, 0.8756], ["O", 0.5127, 0.8851, 0.6796], ["Al", 0.3407, 0.8429, 0.6639], ["O", 0.26, 0.9898, 0.802], ["Al", 0.4966, 0.1849, 0.6611], ["O", 0.834, 0.1759, 0.9628], ["Al", 0.3572, 0.8946, 0.8107], ["O", 0.3964, 0.0991, 0.7494], ["Al", 0.8572, 0.0286, 0.9431], ["O", 0.8672, 0.3732, 0.7934], ["O", 0.2658, 0.127, 0.9163], ["Ca", 0.5196, 0.8634, 0.9386], ["Al", 0.6096, 0.682, 0.8285], ["O", 0.7884, 0.5782, 0.7608], ["Al", 0.3787, 0.2534, 0.8892], ["O", 0.5653, 0.2917, 0.7901], ["Al", 0.4204, 0.5637, 0.8707], ["Ca", 0.2189, 0.4278, 0.7242], ["O", 0.827, 0.6778, 0.6339], ["Al", 0.9981, 0.373, 0.7694], ["O", 0.6834, 0.3357, 0.9645], ["O", 0.486, 0.5046, 0.9619], ["O", 0.3322, 0.3925, 0.8878], ["O", 0.1576, 0.3335, 0.6331], ["Al", 0.3384, 0.0197, 0.9416], ["Ca", 0.2893, 0.4981, 0.9334], ["O", 0.8541, 0.9201, 0.7318], ["O", 0.4271, 0.5386, 0.8311], ["Al", 0.6662, 0.6778, 0.6502], ["Al", 0.1586, 0.1549, 0.9451], ["O", 0.3112, 0.6766, 0.6348], ["Al", 0.9976, 0.181, 0.6578], ["O", 0.6128, 0.6983, 0.8679], ["O", 0.4069, 0.9664, 0.9103], ["O", 0.5121, 0.0064, 0.6329], ["O", 0.0063, 0.8548, 0.6804], ["O", 0.5444, 0.0239, 0.8028], ["Al", 0.8365, 0.3382, 0.9483], ["O", 0.8675, 0.5292, 0.6787], ["O", 0.3338, 0.184, 0.6337], ["Al", 0.2218, 0.9869, 0.7621], ["O", 0.6995, 0.7283, 0.6865], ["Al", 0.1636, 0.5186, 0.66], ["O", 0.121, 0.1298, 0.8275], ["O", 0.3451, 0.1474, 0.8568], ["O", 0.7052, 0.8758, 0.9647], ["O", 0.5104, 0.5193, 0.6348], ["Ca", 0.8546, 0.7857, 0.7821], ["Al", 0.7573, 0.4398, 0.8839], ["Ca", 0.9443, 0.6273, 0.7234], ["O", 0.5536, 0.9227, 0.8664], ["O", 0.8354, 0.0335, 0.6786], ["O", 0.1653, 0.7247, 0.8925], ["O", 0.1107, 0.0626, 0.7634], ["Al", 0.2202, 0.7048, 0.7538], ["O", 0.6689, 0.3305, 0.6338], ["Al", 0.6649, 0.0113, 0.6571], ["O", 0.04, 0.5642, 0.8377], ["Ca", 0.3438, 0.2762, 0.7956], ["Ca", 0.5603, 0.796, 0.7188], ["O", 0.1862, 0.8599, 0.9611], ["Ca", 0.3603, 0.5764, 0.7858], ["Al", 0.5575, 0.1373, 0.7679], ["O", 0.938, 0.243, 0.8402], ["O", 0.1788, 0.3141, 0.9647], ["O", 0.3378, 0.6763, 0.9631], ["Al", 0.8301, 0.3667, 0.6597], ["O", 0.8543, 0.9277, 0.8631], ["O", 0.0002, 0.0122, 0.9651], ["Al", 0.1124, 0.7201, 0.8569], ["O", 0.1373, 0.8346, 0.6336], ["O", 0.1531, 0.1718, 0.6761], ["Al", 0.6638, 0.9636, 0.7874], ["O", 0.2919, 0.7455, 0.7889], ["Ca", 0.6524, 0.4981, 0.9366], ["Al", 0.8611, 0.7649, 0.859], ["O", 0.0167, 0.0251, 0.6335], ["O", 0.329, 0.0078, 0.6708], ["O", 0.9956, 0.4865, 0.9636], ["O", 0.977, 0.2404, 0.7419], ["O", 0.8418, 0.6615, 0.9622], ["O", 0.8384, 0.6317, 0.885], ["O", 0.5688, 0.3449, 0.8942], ["Al", 0.9981, 0.6913, 0.6594], ["O", 0.8283, 0.1553, 0.6326], ["O", 0.3809, 0.6701, 0.8945], ["O", 0.9875, 0.3431, 0.6735]]}, "structure_after_r2scan": {"lattice_angstrom": [[9.228, 5.328, 0.0], [-9.228, 5.328, 0.0], [0.0, 0.0, 45.831]], "sites_fractional": [["Si", 0.9977, 0.5001, 0.5974], ["Si", 0.1597, 0.8317, 0.5981], ["Si", 0.0009, 0.0026, 0.5981], ["Si", 0.1638, 0.3328, 0.5974], ["Si", 0.3296, 0.6684, 0.5993], ["Si", 0.3316, 0.1694, 0.5978], ["Si", 0.4983, 0.5001, 0.5984], ["Si", 0.6652, 0.8341, 0.5973], ["Si", 0.5008, 0.001, 0.5975], ["Si", 0.6659, 0.3321, 0.5985], ["Si", 0.8318, 0.6675, 0.5977], ["Si", 0.831, 0.164, 0.597], ["C", 0.1642, 0.6674, 0.5844], ["C", 0.3309, 0.9997, 0.5856], ["C", 0.1662, 0.1682, 0.5837], ["C", 0.3317, 0.5014, 0.5853], ["C", 0.4976, 0.8327, 0.5846], ["C", 0.4999, 0.3343, 0.5848], ["C", 0.6646, 0.6665, 0.5844], ["C", 0.8328, 0.9992, 0.584], ["C", 0.666, 0.1669, 0.5838], ["C", 0.8313, 0.5002, 0.5846], ["C", 0.997, 0.8343, 0.5841], ["C", 0.9974, 0.3329, 0.5842], ["Si", 0.1663, 0.6669, 0.5432], ["Si", 0.3327, 0.9997, 0.5435], ["Si", 0.1666, 0.1669, 0.5428], ["Si", 0.3331, 0.5004, 0.5435], ["Si", 0.4992, 0.8329, 0.5432], ["Si", 0.5001, 0.3336, 0.5433], ["Si", 0.6663, 0.6665, 0.543], ["Si", 0.8334, 0.9996, 0.5429], ["Si", 0.6667, 0.1667, 0.5429], ["Si", 0.8328, 0.4999, 0.5432], ["Si", 0.9993, 0.8335, 0.543], ["Si", 0.9994, 0.3331, 0.5429], ["C", 0.1667, 0.5, 0.5294], ["C", 0.3333, 0.8333, 0.5294], ["C", 0.1667, 1.0, 0.5294], ["C", 0.3333, 0.3333, 0.5294], ["C", 0.5, 0.6667, 0.5294], ["C", 0.5, 0.1667, 0.5294], ["C", 0.6667, 0.5, 0.5294], ["C", 0.8333, 0.8333, 0.5294], ["C", 0.6667, 1.0, 0.5294], ["C", 0.8333, 0.3333, 0.5294], ["C", 0.0, 0.6667, 0.5294], ["C", 0.0, 0.1667, 0.5294], ["Si", 0.1667, 0.5, 0.4881], ["Si", 0.3333, 0.8333, 0.4881], ["Si", 0.1667, 1.0, 0.4881], ["Si", 0.3333, 0.3333, 0.4881], ["Si", 0.5, 0.6667, 0.4881], ["Si", 0.5, 0.1667, 0.4881], ["Si", 0.6667, 0.5, 0.4881], ["Si", 0.8333, 0.8333, 0.4881], ["Si", 0.6667, 1.0, 0.4881], ["Si", 0.8333, 0.3333, 0.4881], ["Si", 0.0, 0.6667, 0.4881], ["Si", 0.0, 0.1667, 0.4881], ["C", 0.1667, 0.6667, 0.4743], ["C", 0.3333, 0.0, 0.4743], ["C", 0.1667, 0.1667, 0.4743], ["C", 0.3333, 0.5, 0.4743], ["C", 0.5, 0.8333, 0.4743], ["C", 0.5, 0.3333, 0.4743], ["C", 0.6667, 0.6667, 0.4743], ["C", 0.8333, 0.0, 0.4743], ["C", 0.6667, 0.1667, 0.4743], ["C", 0.8333, 0.5, 0.4743], ["C", 0.0, 0.8333, 0.4743], ["C", 0.0, 0.3333, 0.4743], ["Si", 0.1667, 0.6667, 0.4331], ["Si", 0.3333, 0.0, 0.4331], ["Si", 0.1667, 0.1667, 0.4331], ["Si", 0.3333, 0.5, 0.4331], ["Si", 0.5, 0.8333, 0.4331], ["Si", 0.5, 0.3333, 0.4331], ["Si", 0.6667, 0.6667, 0.4331], ["Si", 0.8333, 0.0, 0.4331], ["Si", 0.6667, 0.1667, 0.4331], ["Si", 0.8333, 0.5, 0.4331], ["Si", 0.0, 0.8333, 0.4331], ["Si", 0.0, 0.3333, 0.4331], ["C", 1.0, 0.5, 0.4195], ["C", 0.1667, 0.8333, 0.4195], ["C", 0.0, 0.0, 0.4195], ["C", 0.1667, 0.3333, 0.4195], ["C", 0.3333, 0.6667, 0.4195], ["C", 0.3333, 0.1667, 0.4195], ["C", 0.5, 0.5, 0.4195], ["C", 0.6667, 0.8333, 0.4195], ["C", 0.5, 1.0, 0.4195], ["C", 0.6667, 0.3333, 0.4195], ["C", 0.8333, 0.6667, 0.4195], ["C", 0.8333, 0.1667, 0.4195], ["Si", 1.0, 0.5, 0.3782], ["Si", 0.1667, 0.8333, 0.3782], ["Si", 0.0, 0.0, 0.3782], ["Si", 0.1667, 0.3333, 0.3782], ["Si", 0.3333, 0.6667, 0.3782], ["Si", 0.3333, 0.1667, 0.3782], ["Si", 0.5, 0.5, 0.3782], ["Si", 0.6667, 0.8333, 0.3782], ["Si", 0.5, 1.0, 0.3782], ["Si", 0.6667, 0.3333, 0.3782], ["Si", 0.8333, 0.6667, 0.3782], ["Si", 0.8333, 0.1667, 0.3782], ["C", 0.1667, 0.6667, 0.3644], ["C", 0.3333, 0.0, 0.3644], ["C", 0.1667, 0.1667, 0.3644], ["C", 0.3333, 0.5, 0.3644], ["C", 0.5, 0.8333, 0.3644], ["C", 0.5, 0.3333, 0.3644], ["C", 0.6667, 0.6667, 0.3644], ["C", 0.8333, 0.0, 0.3644], ["C", 0.6667, 0.1667, 0.3644], ["C", 0.8333, 0.5, 0.3644], ["C", 0.0, 0.8333, 0.3644], ["C", 0.0, 0.3333, 0.3644], ["H", 0.1667, 0.6667, 0.3411], ["H", 0.3333, 0.0, 0.3411], ["H", 0.1667, 0.1667, 0.3411], ["H", 0.3333, 0.5, 0.3411], ["H", 0.5, 0.8333, 0.3411], ["H", 0.5, 0.3333, 0.3411], ["H", 0.6667, 0.6667, 0.3411], ["H", 0.8333, 0.0, 0.3411], ["H", 0.6667, 0.1667, 0.3411], ["H", 0.8333, 0.5, 0.3411], ["H", 0.0, 0.8333, 0.3411], ["H", 0.0, 0.3333, 0.3411], ["Si", 0.0019, 0.4978, 0.0003], ["Si", 0.1698, 0.8361, 0.9983], ["Si", 0.0009, 0.9979, 0.0019], ["Si", 0.17, 0.3282, 0.0003], ["Si", 0.3348, 0.667, 0.9986], ["Si", 0.3321, 0.163, 0.0016], ["Si", 0.4983, 0.5011, 0.9978], ["Si", 0.6742, 0.8377, 0.0003], ["Si", 0.4979, 0.0029, 0.0003], ["Si", 0.6691, 0.3326, 0.0006], ["Si", 0.8354, 0.6643, 0.9979], ["Si", 0.8342, 0.1647, 0.001], ["C", 0.1677, 0.6676, 0.0123], ["C", 0.3325, 0.9983, 0.0148], ["C", 0.1674, 0.164, 0.0151], ["C", 0.3332, 0.4996, 0.0131], ["C", 0.5025, 0.8351, 0.0126], ["C", 0.5009, 0.3337, 0.0125], ["C", 0.6681, 0.6661, 0.0123], ["C", 0.8371, 0.0022, 0.015], ["C", 0.668, 0.1657, 0.0139], ["C", 0.8354, 0.4994, 0.0138], ["C", 0.0011, 0.8309, 0.0129], ["C", 0.0025, 0.3312, 0.0134], ["Si", 0.1667, 0.6671, 0.0542], ["Si", 0.3326, 0.9991, 0.0553], ["Si", 0.1667, 0.1662, 0.0555], ["Si", 0.3335, 0.5001, 0.0544], ["Si", 0.5002, 0.8334, 0.0543], ["Si", 0.5003, 0.3339, 0.0544], ["Si", 0.6667, 0.6661, 0.054], ["Si", 0.834, 0.0007, 0.0555], ["Si", 0.6668, 0.1663, 0.055], ["Si", 0.8337, 0.5003, 0.0547], ["Si", 0.0002, 0.8323, 0.0544], ["Si", 0.0005, 0.3329, 0.0548], ["C", 0.1667, 0.5, 0.0686], ["C", 0.3333, 0.8333, 0.0686], ["C", 0.1667, 1.0, 0.0686], ["C", 0.3333, 0.3333, 0.0686], ["C", 0.5, 0.6667, 0.0686], ["C", 0.5, 0.1667, 0.0686], ["C", 0.6667, 0.5, 0.0686], ["C", 0.8333, 0.8333, 0.0686], ["C", 0.6667, 1.0, 0.0686], ["C", 0.8333, 0.3333, 0.0686], ["C", 0.0, 0.6667, 0.0686], ["C", 0.0, 0.1667, 0.0686], ["Si", 0.1667, 0.5, 0.1099], ["Si", 0.3333, 0.8333, 0.1099], ["Si", 0.1667, 1.0, 0.1099], ["Si", 0.3333, 0.3333, 0.1099], ["Si", 0.5, 0.6667, 0.1099], ["Si", 0.5, 0.1667, 0.1099], ["Si", 0.6667, 0.5, 0.1099], ["Si", 0.8333, 0.8333, 0.1099], ["Si", 0.6667, 1.0, 0.1099], ["Si", 0.8333, 0.3333, 0.1099], ["Si", 0.0, 0.6667, 0.1099], ["Si", 0.0, 0.1667, 0.1099], ["C", 0.1667, 0.6667, 0.1236], ["C", 0.3333, 0.0, 0.1236], ["C", 0.1667, 0.1667, 0.1236], ["C", 0.3333, 0.5, 0.1236], ["C", 0.5, 0.8333, 0.1236], ["C", 0.5, 0.3333, 0.1236], ["C", 0.6667, 0.6667, 0.1236], ["C", 0.8333, 0.0, 0.1236], ["C", 0.6667, 0.1667, 0.1236], ["C", 0.8333, 0.5, 0.1236], ["C", 0.0, 0.8333, 0.1236], ["C", 0.0, 0.3333, 0.1236], ["Si", 0.1667, 0.6667, 0.1648], ["Si", 0.3333, 0.0, 0.1648], ["Si", 0.1667, 0.1667, 0.1648], ["Si", 0.3333, 0.5, 0.1648], ["Si", 0.5, 0.8333, 0.1648], ["Si", 0.5, 0.3333, 0.1648], ["Si", 0.6667, 0.6667, 0.1648], ["Si", 0.8333, 0.0, 0.1648], ["Si", 0.6667, 0.1667, 0.1648], ["Si", 0.8333, 0.5, 0.1648], ["Si", 0.0, 0.8333, 0.1648], ["Si", 0.0, 0.3333, 0.1648], ["C", 1.0, 0.5, 0.1784], ["C", 0.1667, 0.8333, 0.1784], ["C", 0.0, 0.0, 0.1784], ["C", 0.1667, 0.3333, 0.1784], ["C", 0.3333, 0.6667, 0.1784], ["C", 0.3333, 0.1667, 0.1784], ["C", 0.5, 0.5, 0.1784], ["C", 0.6667, 0.8333, 0.1784], ["C", 0.5, 1.0, 0.1784], ["C", 0.6667, 0.3333, 0.1784], ["C", 0.8333, 0.6667, 0.1784], ["C", 0.8333, 0.1667, 0.1784], ["Si", 1.0, 0.5, 0.2198], ["Si", 0.1667, 0.8333, 0.2198], ["Si", 0.0, 0.0, 0.2198], ["Si", 0.1667, 0.3333, 0.2198], ["Si", 0.3333, 0.6667, 0.2198], ["Si", 0.3333, 0.1667, 0.2198], ["Si", 0.5, 0.5, 0.2198], ["Si", 0.6667, 0.8333, 0.2198], ["Si", 0.5, 1.0, 0.2198], ["Si", 0.6667, 0.3333, 0.2198], ["Si", 0.8333, 0.6667, 0.2198], ["Si", 0.8333, 0.1667, 0.2198], ["C", 0.1667, 0.6667, 0.2335], ["C", 0.3333, 0.0, 0.2335], ["C", 0.1667, 0.1667, 0.2335], ["C", 0.3333, 0.5, 0.2335], ["C", 0.5, 0.8333, 0.2335], ["C", 0.5, 0.3333, 0.2335], ["C", 0.6667, 0.6667, 0.2335], ["C", 0.8333, 0.0, 0.2335], ["C", 0.6667, 0.1667, 0.2335], ["C", 0.8333, 0.5, 0.2335], ["C", 0.0, 0.8333, 0.2335], ["C", 0.0, 0.3333, 0.2335], ["H", 0.1667, 0.6667, 0.2569], ["H", 0.3333, 0.0, 0.2569], ["H", 0.1667, 0.1667, 0.2569], ["H", 0.3333, 0.5, 0.2569], ["H", 0.5, 0.8333, 0.2569], ["H", 0.5, 0.3333, 0.2569], ["H", 0.6667, 0.6667, 0.2569], ["H", 0.8333, 0.0, 0.2569], ["H", 0.6667, 0.1667, 0.2569], ["H", 0.8333, 0.5, 0.2569], ["H", 0.0, 0.8333, 0.2569], ["H", 0.0, 0.3333, 0.2569], ["O", 0.3468, 0.6301, 0.7385], ["O", 0.665, 0.8301, 0.6336], ["O", 0.2989, 0.8194, 0.8475], ["O", 0.0665, 0.4898, 0.7482], ["O", 0.1664, 0.6721, 0.6766], ["Ca", 0.5575, 0.1081, 0.8547], ["Ca", 0.0192, 0.66, 0.9314], ["Al", 0.0057, 0.1512, 0.8132], ["O", 0.2971, 0.4647, 0.6784], ["O", 0.6738, 0.1789, 0.6755], ["O", 0.6209, 0.9766, 0.7534], ["O", 0.842, 0.3922, 0.9145], ["Al", 0.1903, 0.9834, 0.8374], ["Al", 0.686, 0.8651, 0.8793], ["O", 0.0494, 0.814, 0.8501], ["O", 0.7568, 0.3248, 0.8529], ["O", 0.7742, 0.6556, 0.8258], ["Al", 0.8605, 0.8723, 0.6931], ["O", 0.0179, 0.1404, 0.9224], ["O", 0.3742, 0.3688, 0.7567], ["O", 0.4643, 0.2977, 0.6807], ["O", 0.6884, 0.2556, 0.7462], ["Al", 0.1609, 0.0024, 0.6601], ["O", 0.4825, 0.0143, 0.965], ["Ca", 0.7655, 0.139, 0.7168], ["O", 0.1416, 0.7754, 0.7479], ["O", 0.8576, 0.0165, 0.7894], ["O", 0.3094, 0.1408, 0.966], ["Ca", 0.4958, 0.2947, 0.7294], ["O", 0.7364, 0.9392, 0.9136], ["Al", 0.9102, 0.3579, 0.8334], ["Al", 0.3599, 0.803, 0.8851], ["Al", 0.3293, 0.3265, 0.6627], ["O", 0.1153, 0.3089, 0.7921], ["Al", 0.7351, 0.3736, 0.7776], ["O", 0.9947, 0.5005, 0.6336], ["O", 0.6085, 0.7464, 0.7969], ["Al", 0.951, 0.038, 0.7539], ["Ca", 0.0307, 0.1293, 0.8765], ["O", 0.514, 0.8757, 0.68], ["Al", 0.3409, 0.8311, 0.6642], ["O", 0.2543, 0.9507, 0.8027], ["Al", 0.5016, 0.1727, 0.6605], ["O", 0.8331, 0.1665, 0.9633], ["Al", 0.3498, 0.8536, 0.8111], ["O", 0.3898, 0.0645, 0.7515], ["Al", 0.8565, 0.0178, 0.9435], ["O", 0.8675, 0.3383, 0.7941], ["O", 0.2585, 0.1048, 0.9163], ["Ca", 0.5222, 0.8581, 0.9392], ["Al", 0.6084, 0.6473, 0.8284], ["O", 0.7894, 0.5429, 0.7628], ["Al", 0.3775, 0.226, 0.889], ["O", 0.5672, 0.2507, 0.7936], ["Al", 0.4164, 0.5346, 0.8704], ["Ca", 0.2158, 0.3895, 0.7236], ["O", 0.8249, 0.6696, 0.634], ["Al", 0.9969, 0.3363, 0.7701], ["O", 0.6847, 0.3306, 0.9648], ["O", 0.4901, 0.5002, 0.9621], ["O", 0.3292, 0.3648, 0.8877], ["O", 0.1564, 0.3299, 0.6334], ["Al", 0.3329, 0.0042, 0.942], ["Ca", 0.2935, 0.4901, 0.9341], ["O", 0.8384, 0.8917, 0.7311], ["O", 0.4283, 0.4982, 0.8309], ["Al", 0.6643, 0.668, 0.6493], ["Al", 0.1578, 0.1457, 0.9454], ["O", 0.3142, 0.6711, 0.6351], ["Al", 0.0003, 0.1714, 0.6578], ["O", 0.6061, 0.6748, 0.8671], ["O", 0.3946, 0.9396, 0.9118], ["O", 0.5144, 0.0044, 0.6334], ["O", 0.0067, 0.8447, 0.6802], ["O", 0.5379, 0.9837, 0.804], ["Al", 0.8357, 0.3276, 0.9489], ["O", 0.8681, 0.5171, 0.6792], ["O", 0.3325, 0.178, 0.6339], ["Al", 0.2141, 0.948, 0.7632], ["O", 0.6954, 0.7133, 0.6856], ["Al", 0.1678, 0.5052, 0.6602], ["O", 0.1187, 0.0945, 0.8277], ["O", 0.3435, 0.1186, 0.8564], ["O", 0.7049, 0.871, 0.9657], ["O", 0.508, 0.5092, 0.6347], ["Ca", 0.8566, 0.7526, 0.7827], ["Al", 0.7538, 0.4134, 0.8843], ["Ca", 0.9419, 0.5885, 0.7248], ["O", 0.5535, 0.9061, 0.8688], ["O", 0.8373, 0.021, 0.6784], ["O", 0.1622, 0.6961, 0.8935], ["O", 0.0851, 0.0015, 0.7643], ["Al", 0.2192, 0.6662, 0.7543], ["O", 0.6677, 0.3201, 0.6343], ["Al", 0.6662, 0.0004, 0.6568], ["O", 0.0433, 0.5327, 0.8385], ["Ca", 0.3531, 0.2495, 0.7999], ["Ca", 0.5526, 0.7664, 0.7175], ["O", 0.182, 0.8507, 0.962], ["Ca", 0.3606, 0.538, 0.7854], ["Al", 0.5523, 0.1001, 0.769], ["O", 0.938, 0.211, 0.841], ["O", 0.1786, 0.3068, 0.9649], ["O", 0.3382, 0.6696, 0.9632], ["Al", 0.8326, 0.3547, 0.6601], ["O", 0.8535, 0.9, 0.8639], ["O", 0.9995, 0.0059, 0.9658], ["Al", 0.1109, 0.6874, 0.8579], ["O", 0.1369, 0.8267, 0.6341], ["O", 0.157, 0.1639, 0.6765], ["Al", 0.6575, 0.9256, 0.7877], ["O", 0.2882, 0.7042, 0.7897], ["Ca", 0.6541, 0.4907, 0.9359], ["Al", 0.8603, 0.7381, 0.8595], ["O", 0.0177, 0.0205, 0.6338], ["O", 0.3298, 0.997, 0.671], ["O", 0.9927, 0.4782, 0.9643], ["O", 0.9716, 0.2044, 0.7423], ["O", 0.8401, 0.6541, 0.9625], ["O", 0.8297, 0.6056, 0.8861], ["O", 0.5663, 0.3208, 0.8942], ["Al", 0.0001, 0.6787, 0.6599], ["O", 0.8294, 0.151, 0.6331], ["O", 0.3781, 0.644, 0.8937], ["O", 0.9915, 0.3333, 0.6742]]}, "definitions": "The barrier for holes is the channel's valence edge less the insulator's, and that for electrons is the insulator's conduction edge less the channel's. By our own rule, the glass's valence edge passes over one filled level for every 20 anions, which in oxides usually puts it 0.2 to 0.7 eV under the highest, and with nitrogen can put it further. Its conduction edge passes over up to as many empty levels that are spread over fewer than ten atoms.", "run_times": ["r²SCAN and HSE06 on the channel's crystal (8 atoms): 8 s on 16 vCPUs (Intel Xeon).", "melt, quench and vibrations of the glass with PET-MAD, 6 runs (120 atoms): 1,281 to 2,503 s each on 4 vCPUs (AMD EPYC, Intel Xeon).", "r²SCAN relaxation of the glass in the DFT code, 6 runs (120 atoms): 113 to 518 s each on 16 vCPUs (AMD EPYC, Intel Xeon).", "levels of the glass in the DFT code, once with HSE06 and twice with dielectric-dependent PBE0, 6 runs (120 atoms): 210 to 281 s each on 16 vCPUs (AMD EPYC).", "melt and quench of the insulator on the channel with PET-MAD, 10 runs (293 atoms): 1,197 to 1,893 s each on 16 vCPUs (AMD EPYC).", "r²SCAN relaxation of the stack in the DFT code, 10 runs (389 atoms): 230 to 676 s each on 16 vCPUs (Intel Xeon)."]}